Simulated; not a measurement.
{"material": "amorphous Ge₀.₆Ga₀.₄O₁.₈ on 4H-SiC", "family": "amorphous insulators on GaN and silicon carbide", "design": {"channel": "4H-SiC", "host": "Ge", "guest": "Ga", "share": 0.4, "nitrogen": 0}, "what": "one cell of amorphous Ge₀.₆Ga₀.₄O₁.₈", "formula": "Ga16Ge24O72", "method": "Quenched from the melt with the learned potential PET-MAD, which also gave the vibrations, and relaxed with its cell in r²SCAN (our DFT code). The gap with vibrations is from one snapshot, so its difference from the gap at rest is noisy. A gap is at Γ. It passes over one filled level for every 20 anions, and up to as many empty ones that are spread over fewer than ten atoms. The optical permittivity is from r²SCAN in VASP.", "check_against_measurements": {"summary": "Barriers for holes were compared with 18 photoemission values from three groups, mostly of simple oxides on GaN. A change of insulator within one group's values was 0.63 eV off, against 1.03 eV for predicting no change, but among the metal oxides alone it was hardly better than predicting no change. Barriers for electrons failed the same check (1.6 eV off, no better than no change), and oxynitrides, the interface's own dipole and the other properties are unchecked.", "properties": {"barrier for holes": {"bar": "missed, with an error in a change of 0.63 eV, where 0.5 was allowed and predicting no change gives 1.03", "least_change_taken_as_resolved": "0.65 eV"}}, "failed": {"barrier for electrons": "an error in a change of 1.63 eV, against a bar of 0.50 and 1.60 for predicting no change"}}, "known_limit": "Against 12 measured cases on GaN and SiC, ten of this method's conduction edges were within about 0.8 eV, as often high as low. MgO's was about 3 eV too low, and that of an oxide of Al and Ti 1.5 eV too high. So a change in the barrier for electrons between insulators was no better than predicting none.", "caveats": ["By our own rule, a cell is partly crystallised if its cations' strongest Bragg peak is over half a perfect crystal's. Glassy ones have 0.15 to 0.4 of it, and some lie between.", "The hybrid's gaps of these glasses can miss those of real films by about 2 eV either way. Silica's is 9.9 eV against a measured 8.9 (Afanas'ev and Stesmans, 2000), and MgO's barriers on GaN are 2.3 eV for holes and 0.1 for electrons, against a measured 1.2 and 2.8 (Supardan and colleagues, 2019)."], "quench_ps": 14.7, "partly_crystallised": false, "density_g_cm3": 3.988, "optical_permittivity_zz": 2.791, "gap_ev": {"r2scan": 3.163, "hse06": 4.361, "dielectric_dependent_pbe0": 6.245, "dielectric_dependent_pbe0_with_vibrations": 5.881}, "cations": {"Ga": {"anions_around": 4.312, "median_bond_angstrom": 1.888}, "Ge": {"anions_around": 4.125, "median_bond_angstrom": 1.753}}, "largest_force_left_ev_angstrom": 0.031, "structure_from_learned_potential": {"lattice_angstrom": [[11.895, 0.0, 0.0], [0.0, 11.895, 0.0], [0.0, 0.0, 11.895]], "sites_fractional": [["Ge", 0.3139, 0.5469, 0.3027], ["Ga", 0.14, 0.3702, 0.2322], ["O", 0.8057, 0.3444, 0.0952], ["Ge", 0.8533, 0.3612, 0.9563], ["O", 0.3739, 0.7135, 0.7431], ["O", 0.4358, 0.9628, 0.6745], ["Ge", 0.2966, 0.1357, 0.9323], ["Ge", 0.5578, 0.8515, 0.181], ["Ge", 0.8548, 0.6366, 0.9204], ["O", 0.7148, 0.8917, 0.9589], ["Ge", 0.3244, 0.8258, 0.2712], ["O", 0.5373, 0.3259, 0.8966], ["O", 0.2444, 0.8753, 0.3798], ["O", 0.3734, 0.1604, 0.0568], ["O", 0.4155, 0.1052, 0.2841], ["O", 0.493, 0.2914, 0.1776], ["O", 0.8526, 0.1351, 0.2901], ["O", 0.6184, 0.0395, 0.2847], ["O", 0.3839, 0.4916, 0.1818], ["Ge", 0.3594, 0.3007, 0.1209], ["O", 0.1017, 0.4193, 0.0968], ["O", 0.806, 0.4973, 0.9337], ["O", 0.0243, 0.2943, 0.3028], ["Ge", 0.6886, 0.6424, 0.7062], ["O", 0.8823, 0.9426, 0.1226], ["Ge", 0.3732, 0.419, 0.5188], ["O", 0.4702, 0.8656, 0.3074], ["O", 0.2318, 0.8772, 0.6028], ["O", 0.0355, 0.9896, 0.3201], ["O", 0.2317, 0.4362, 0.558], ["O", 0.1835, 0.4847, 0.3229], ["Ge", 0.3147, 0.9998, 0.6026], ["Ge", 0.5137, 0.2028, 0.8198], ["Ga", 0.9999, 0.3607, 0.4416], ["O", 0.7013, 0.3303, 0.2748], ["O", 0.4472, 0.4268, 0.6418], ["Ge", 0.0527, 0.5369, 0.7898], ["Ge", 0.714, 0.3315, 0.422], ["O", 0.2666, 0.273, 0.236], ["Ga", 0.5532, 0.4775, 0.8953], ["Ga", 0.4994, 0.0095, 0.391], ["Ge", 0.32, 0.1803, 0.372], ["O", 0.2076, 0.6629, 0.4789], ["O", 0.9937, 0.3168, 0.9427], ["O", 0.2217, 0.1102, 0.6386], ["O", 0.0283, 0.8149, 0.4799], ["Ga", 0.5325, 0.1195, 0.1696], ["O", 0.3706, 0.0553, 0.4746], ["O", 0.0564, 0.2758, 0.5519], ["Ge", 0.1517, 0.3673, 0.9704], ["Ga", 0.0187, 0.1744, 0.8729], ["O", 0.7101, 0.1891, 0.4659], ["O", 0.4471, 0.5923, 0.9404], ["O", 0.3681, 0.1777, 0.813], ["Ga", 0.4749, 0.5837, 0.0991], ["Ga", 0.578, 0.9513, 0.942], ["O", 0.0122, 0.5038, 0.5047], ["Ga", 0.7398, 0.0518, 0.3836], ["Ge", 0.2357, 0.8847, 0.0252], ["O", 0.1587, 0.4586, 0.8567], ["Ga", 0.7858, 0.2195, 0.1876], ["O", 0.1778, 0.1503, 0.4013], ["O", 0.3837, 0.2873, 0.4484], ["O", 0.618, 0.5145, 0.7594], ["O", 0.6039, 0.7492, 0.6562], ["O", 0.9813, 0.0382, 0.9215], ["O", 0.5755, 0.0848, 0.8742], ["O", 0.6585, 0.1883, 0.1035], ["O", 0.7816, 0.2616, 0.8763], ["O", 0.7575, 0.103, 0.6912], ["Ge", 0.1437, 0.5522, 0.5537], ["Ga", 0.6413, 0.1187, 0.5967], ["O", 0.1204, 0.6137, 0.685], ["O", 0.3077, 0.9066, 0.1516], ["O", 0.2677, 0.9917, 0.9281], ["O", 0.5274, 0.9705, 0.0935], ["O", 0.4926, 0.8361, 0.8757], ["Ge", 0.1735, 0.805, 0.4894], ["O", 0.3048, 0.6845, 0.2512], ["Ga", 0.8612, 0.4672, 0.6068], ["Ga", 0.6296, 0.3505, 0.1239], ["O", 0.6998, 0.8256, 0.1957], ["Ga", 0.4818, 0.8209, 0.7093], ["O", 0.825, 0.939, 0.436], ["Ga", 0.0145, 0.1329, 0.2769], ["O", 0.0438, 0.1228, 0.1266], ["O", 0.8467, 0.3886, 0.4599], ["O", 0.8444, 0.7107, 0.0463], ["O", 0.2773, 0.7542, 0.9714], ["Ge", 0.0028, 0.9976, 0.0596], ["O", 0.9449, 0.4555, 0.7359], ["O", 0.011, 0.043, 0.546], ["Ge", 0.9689, 0.9454, 0.4419], ["O", 0.6114, 0.4047, 0.4902], ["O", 0.3023, 0.3672, 0.0048], ["O", 0.9636, 0.2026, 0.7362], ["O", 0.9972, 0.6342, 0.8863], ["Ge", 0.1145, 0.1452, 0.542], ["O", 0.607, 0.0051, 0.5012], ["O", 0.5588, 0.2278, 0.6785], ["Ga", 0.598, 0.3891, 0.6441], ["O", 0.7608, 0.3453, 0.6613], ["O", 0.5915, 0.4843, 0.0535], ["Ge", 0.8197, 0.2264, 0.7352], ["O", 0.4022, 0.5248, 0.4171], ["O", 0.497, 0.7326, 0.1208], ["O", 0.7705, 0.589, 0.5998], ["Ge", 0.7862, 0.8432, 0.0743], ["O", 0.0947, 0.8815, 0.0577], ["O", 0.7632, 0.6954, 0.8222], ["Ge", 0.3914, 0.7216, 0.886], ["O", 0.1676, 0.214, 0.9229]]}, "structure_after_r2scan": {"lattice_angstrom": [[12.102, -0.006, -0.063], [-0.006, 11.402, -0.003], [-0.063, -0.003, 12.103]], "sites_fractional": [["Ge", 0.3132, 0.5456, 0.2994], ["Ga", 0.1394, 0.3636, 0.232], ["O", 0.8059, 0.3444, 0.0952], ["Ge", 0.8511, 0.3565, 0.9579], ["O", 0.3705, 0.7154, 0.7453], ["O", 0.4394, 0.9739, 0.6777], ["Ge", 0.2933, 0.1379, 0.931], ["Ge", 0.5603, 0.8495, 0.1867], ["Ge", 0.8561, 0.6402, 0.9154], ["O", 0.7093, 0.8892, 0.9693], ["Ge", 0.3233, 0.8293, 0.2669], ["O", 0.5354, 0.3253, 0.8941], ["O", 0.2478, 0.8805, 0.3757], ["O", 0.3643, 0.1592, 0.0558], ["O", 0.42, 0.1024, 0.2864], ["O", 0.4937, 0.2883, 0.1698], ["O", 0.848, 0.1323, 0.2954], ["O", 0.6199, 0.0291, 0.2877], ["O", 0.3823, 0.484, 0.1802], ["Ge", 0.3575, 0.3053, 0.1208], ["O", 0.1003, 0.4154, 0.0988], ["O", 0.8046, 0.4965, 0.9269], ["O", 0.0215, 0.2946, 0.3035], ["Ge", 0.69, 0.65, 0.7088], ["O", 0.8808, 0.9427, 0.1242], ["Ge", 0.3769, 0.4257, 0.5141], ["O", 0.4683, 0.8596, 0.3069], ["O", 0.2424, 0.88, 0.5976], ["O", 0.0341, 0.9869, 0.3262], ["O", 0.2373, 0.4317, 0.5535], ["O", 0.186, 0.4816, 0.3212], ["Ge", 0.3215, 0.0088, 0.6023], ["Ge", 0.5096, 0.2001, 0.816], ["Ga", 0.998, 0.3663, 0.4388], ["O", 0.7019, 0.3346, 0.2762], ["O", 0.4517, 0.4371, 0.6342], ["Ge", 0.0523, 0.5412, 0.7841], ["Ge", 0.7141, 0.335, 0.422], ["O", 0.2696, 0.2701, 0.2353], ["Ga", 0.5562, 0.4807, 0.8941], ["Ga", 0.5005, 0.0044, 0.3926], ["Ge", 0.3244, 0.1817, 0.3702], ["O", 0.2179, 0.6614, 0.4793], ["O", 0.9901, 0.3183, 0.9413], ["O", 0.2304, 0.1236, 0.635], ["O", 0.0377, 0.8072, 0.4795], ["Ga", 0.5344, 0.1188, 0.1761], ["O", 0.3771, 0.0576, 0.4748], ["O", 0.0513, 0.2779, 0.5492], ["Ge", 0.1492, 0.3705, 0.9718], ["Ga", 0.0165, 0.1726, 0.8695], ["O", 0.7065, 0.1871, 0.4673], ["O", 0.4445, 0.5887, 0.9399], ["O", 0.366, 0.1768, 0.8141], ["Ga", 0.4709, 0.5791, 0.0958], ["Ga", 0.5753, 0.9507, 0.95], ["O", 0.0173, 0.5126, 0.4995], ["Ga", 0.7386, 0.0439, 0.3889], ["Ge", 0.2318, 0.883, 0.0271], ["O", 0.1535, 0.4646, 0.8594], ["Ga", 0.7859, 0.2196, 0.1915], ["O", 0.1853, 0.1561, 0.4032], ["O", 0.3939, 0.2931, 0.44], ["O", 0.618, 0.5184, 0.7602], ["O", 0.6024, 0.759, 0.6632], ["O", 0.98, 0.0323, 0.9227], ["O", 0.5758, 0.0809, 0.8702], ["O", 0.661, 0.1833, 0.1094], ["O", 0.7804, 0.2528, 0.8781], ["O", 0.7516, 0.0937, 0.6915], ["Ge", 0.1479, 0.5511, 0.5524], ["Ga", 0.6383, 0.1124, 0.5973], ["O", 0.126, 0.6147, 0.6823], ["O", 0.3051, 0.9135, 0.1495], ["O", 0.2594, 0.9886, 0.9256], ["O", 0.5263, 0.9708, 0.098], ["O", 0.4882, 0.8368, 0.88], ["Ge", 0.1813, 0.8083, 0.4856], ["O", 0.2968, 0.6843, 0.2405], ["Ga", 0.8569, 0.4667, 0.608], ["Ga", 0.6309, 0.3494, 0.1232], ["O", 0.6999, 0.8155, 0.1979], ["Ga", 0.4796, 0.8254, 0.7161], ["O", 0.8312, 0.9366, 0.4469], ["Ga", 0.0042, 0.1297, 0.2753], ["O", 0.0354, 0.1248, 0.1287], ["O", 0.8467, 0.3905, 0.4627], ["O", 0.8488, 0.7071, 0.0447], ["O", 0.2758, 0.7479, 0.9741], ["Ge", 1.0, 0.9944, 0.0594], ["O", 0.9475, 0.456, 0.7282], ["O", 0.0283, 0.0356, 0.5507], ["Ge", 0.9732, 0.9418, 0.4483], ["O", 0.6168, 0.4128, 0.4914], ["O", 0.2975, 0.3716, 0.0049], ["O", 0.9569, 0.1968, 0.7358], ["O", 0.9939, 0.6429, 0.8762], ["Ge", 0.1225, 0.1497, 0.5388], ["O", 0.6077, 0.9948, 0.5003], ["O", 0.5554, 0.2262, 0.6772], ["Ga", 0.5982, 0.3926, 0.642], ["O", 0.7581, 0.3443, 0.6641], ["O", 0.5923, 0.4856, 0.052], ["Ge", 0.8152, 0.22, 0.7382], ["O", 0.4034, 0.5343, 0.4115], ["O", 0.495, 0.7311, 0.1229], ["O", 0.7695, 0.5953, 0.6038], ["Ge", 0.7844, 0.839, 0.0798], ["O", 0.0942, 0.8766, 0.0634], ["O", 0.764, 0.705, 0.8226], ["Ge", 0.3857, 0.7212, 0.8864], ["O", 0.1639, 0.2147, 0.9183]]}, "run_times": ["r²SCAN and HSE06 on the channel's crystal in our DFT code (8 atoms): 8 s on 16 vCPUs (Intel Xeon).", "melt, quench and vibrations of the glass with PET-MAD, 6 runs (112 atoms): 1,883 to 3,172 s each on 4 vCPUs (AMD EPYC).", "r²SCAN relaxation of the glass in our DFT code, 6 runs (112 atoms): 170 to 503 s each on 16 vCPUs (AMD EPYC, Intel Xeon).", "levels of the glass in our DFT code, once with HSE06 and twice with dielectric-dependent PBE0, 6 runs (112 atoms): 434 to 572 s each on 16 vCPUs (AMD EPYC).", "melt and quench of the insulator on the channel with PET-MAD, 10 runs (292 atoms): 1,064 to 2,584 s each on 16 vCPUs (AMD EPYC).", "r²SCAN relaxation of the stack in our DFT code, 10 runs (388 atoms): 235 to 606 s each on 16 vCPUs (AMD EPYC, Intel Xeon)."]}